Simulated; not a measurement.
{"formula": "RhPS", "space_group": "P2_13", "property": "electric field gradients and quadrupole couplings", "method": {"name": "r²SCAN", "program": "dft", "known_error": "In our tests on 74 crystals, 83 quadrupole couplings of various elements lay typically 10% from the measured ones, and within 25% four times in five, though small ones can be far off."}, "notes": ["The gradients are for atoms at rest. Vzz is the tensor's principal value of largest size. A coupling is the size of eQVzz/h, for the isotope's tabulated quadrupole moment Q (Stone, IAEA, INDC(NDS)-0833, 2021).", "The remaining notes are on the crystal's structure and ground state.", "The gap in r²SCAN is typically 20 to 30% too narrow, by our tests."], "structure": {"cell": {"a": 5.664}, "sites": [["Rh", "4a", 0.0065, 0.0065, 0.0065], ["P", "4a", 0.6097, 0.6097, 0.6097], ["S", "4a", 0.39, 0.39, 0.39]], "relaxed_in": "r²SCAN", "starting_structure": "a calculated one from the Materials Project"}, "values": {"sites": {"Rh": {"Vzz_1e21_V_per_m2": -4.14, "asymmetry": 0.0}, "P": {"Vzz_1e21_V_per_m2": 9.58, "asymmetry": 0.0}, "S": {"Vzz_1e21_V_per_m2": 8.23, "asymmetry": 0.0, "Vzz_axis": "along ⟨111⟩ (towards a neighbouring P)", "isotope": "33S", "quadrupole_coupling_size_MHz": 13.8, "highest_NQR_line_MHz": 6.91}}}, "ground_state": {"method": "r²SCAN", "program": "dft", "energy_above_hull_meV_per_atom": 17, "magnetic_order": "none"}, "notes_on_the_results": {"notes": ["Among the atoms of S, Vzz lies along 4 different directions.", "By Löwdin's projections, S's p orbital along the axis of Vzz holds 1.27 electrons, and the two across it 1.56 each on average. These counts move charge from anions to cations, so they compare only between sites with like neighbours, and to about 0.03 electron. In our tests such counts followed large changes of a gradient, but not always those of about 10%.", "The remaining notes are on the crystal's structure and ground state.", "The crystal lies 17 meV per atom above another structure of this formula, one from Alexandria in space group Pca2_1."]}, "run_times": {"this_property": ["r²SCAN single point with electric field gradients (12 atoms, 250 k-points): 9 s on 4 vCPUs (AMD EPYC).", "r²SCAN single point (12 atoms, 250 k-points): 11 s on 4 vCPUs (AMD EPYC).", "Together these used 80 vCPU-seconds."]}}